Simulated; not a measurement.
{"formula": "MgPd2PtO6", "space_group": "Cmmm", "property": "point defect", "of": {"defect": "Pt on Mg's site"}, "method": {"name": "r²SCAN supercell at one k-point, searched from several starting structures in PBEsol, relaxed in VASP, given its energies by single points in our DFT code, corrected for its size, and set against HSE06's band edges", "program": "VASP 6.6.1 for the supercells' structures, with our DFT code for their energies, our DFT code for the band edges and the permittivity, and pydefect 0.10.1 for the correction", "known_error": "This sort of defect wasn't checked systematically, but donors' levels deeper than 0.1 eV were 0.4 eV from measured ones on average, and anion vacancies' 0.6 eV; formation energies were 0.5 eV off for Schottky and Frenkel pairs, nearly all in halides, and a like calculation of neutral oxygen vacancies was 0.8 eV off; those tests had no host whose gap r²SCAN closes. All those tests but the oxygen vacancies' had VASP's energies for the supercells, and not our DFT code's. The cells weren't relaxed again in our DFT code, which would usually change the energies only slightly."}, "notes": ["Charges from +2 to −2 were calculated, in a supercell of 80 atoms whose images lie 9.5 Å apart. There, at one mean-value k-point, away from Γ, VASP relaxed 15 defect structures with PBEsol, and then, with r²SCAN, the best at each charge that the defect held. A relaxation stops, often at its first step in the second functional, once it is predicted to gain under 4 meV more in the first or 8 meV in the second, and that gain is counted. One that runs out of steps may have up to 50 meV left. The size correction (after Kumagai and Oba) uses a static permittivity of 18 to 28 by axis, from our DFT code's perturbation theory with r²SCAN. That functional gives this crystal a direct gap of only 0.07 eV, so the permittivity is a rough one, from a coarse k-mesh that avoids the points of high symmetry."], "caution": "Some of these results are doubtful; see the notes after them.", "structure": {"cell": {"a": 7.094, "b": 9.887, "c": 3.153}, "sites": [["Mg", "2a", 0, 0, 0], ["Pd", "4f", 0.25, 0.25, 0.5], ["Pt", "2b", 0.5, 0, 0], ["O", "4j", 0, 0.149, 0.5], ["O", "8p", 0.2101, 0.3737, 0]], "relaxed_in": "r²SCAN", "starting_structure": "a calculated one from the Open Quantum Materials Database"}, "values": {"host_band_gap_eV": 0.49, "stable_charges": [1, 0], "transition_levels": [{"charges": "+1/0", "above_valence_band_eV": 0.45, "below_conduction_band_eV": 0.04, "kind": "probably a shallow donor"}], "formation_energy_with_fermi_level_at_valence_band_top_eV": {"+1": 1.13, "0": 1.58}, "formation_energy_with_fermi_level_in_mid_gap_eV": 1.37, "growth_for_these_energies": {"chemical_potentials_from_elements_at_0_K_eV": {"Pt": -1.12, "Mg": -5.49}, "in_equilibrium_with": ["the phases into which the crystal would decompose, in its place", "solid MgPd₃O₆ (structure by analogy)", "solid MgPdPt₂O₆ from OQMD", "solid PdO from the Materials Project", "solid Mg₆PdO₈ (structure by analogy)"]}, "unpaired_electrons": {"+1": 1, "0": 0}}, "ground_state": {"method": "r²SCAN", "program": "our DFT code", "energy_above_hull_meV_per_atom": 39, "magnetic_order": "none"}, "notes_on_the_results": {"notes": ["Aligned by the mean electrostatic potential, HSE06's valence-band top lies 0.32 eV below r²SCAN's, and its conduction-band bottom 0.16 eV above r²SCAN's, whose gap is 0.01 eV with the supercell's settings. Since its bands meet or nearly do, r²SCAN's edges needn't be the same states as HSE06's, so whatever rests on them is rough. Spin–orbit coupling is left out, and may narrow that gap by up to a few tenths of an eV. Unless it is said below, a deep level stays put while those edges move, so its depth changes by that edge's shift.", "The formation energies and levels are from single points in our DFT code with r²SCAN, at the same k-point, on the structures that VASP relaxed: the perfect cell's and the defect's at charges of +2, +1 and 0. The elements' energies are our DFT code's too, as the chemical potentials are. The structures, the spins and the orbitals that decide which states count are VASP's. So are r²SCAN's own gap and band edges above.", "At a charge of 0 the electron has a wide orbital made of the band's own states, so that electron's energy is counted from the conduction-band bottom, and moves with it from r²SCAN to HSE06.", "At a charge of 0, it has 8 O at 2.06 to 2.52 Å, where Mg had 8 O at 2.16 to 2.41 Å. At a charge of +1, with one unpaired electron and 47% of the atoms' spin on one Pt, it has 8 O at 2.06 to 2.52 Å, where Mg had 8 O at 2.16 to 2.41 Å.", "By these energies the crystal can't form from O₂ at 1000 K and 1 bar (−1.10 eV for O), so, of the growths that its competing phases allow, the one that needs the least of that gas is taken, whether or not it is the best. These energies put the crystal 39 meV per atom above its competing phases of other formulas, so it is taken as level with them, which narrows the chemical potentials' range or fixes them.", "Where Pt has a partly filled d or f shell, its levels are less sure, since r²SCAN misplaces such a shell. This method has missed carriers that trap themselves on low-spin Co in its oxides, so it may miss one on Pd and Pt here, and a level near a band edge may in truth be deeper.", "These numbers aren't settled, and are only for information. With the Fermi level at the valence-band top, the formation energy came out at 2.12 eV at a charge of +2.", "The level (+1/0) is probably shallow, since nearly all of its depth is the correction for the cell's size. Each charge's spin was chosen at a k-point that splits degenerate levels, and in PBEsol unless another came close there, so a higher one may be the true one. An electron that might trap itself beside it wasn't sought. Only the nearest neighbours are listed, so longer bonds may be left out.", "The remaining notes are on the crystal's structure and ground state.", "In r²SCAN, a gap as narrow as this crystal's is often half the real one, or less.", "Spin–orbit coupling takes the ground state's density of states at the Fermi level from 0.00 to 0.06 per eV per atom."]}, "run_times": {"this_property": ["Our DFT code, r²SCAN single point, 6 runs: from 8 s (10 atoms, 105 k-points) to 61 s (80 atoms, 1 k-point, spin-polarised, charged cell) on 4 vCPUs, summing to 2.9 min.", "Our DFT code, HSE06 single point with band energies, 2 runs (10 atoms, 150 k-points, bands at 4 k-points): 76 to 77 s each on 16 vCPUs (AMD EPYC).", "Our DFT code, HSE06 single point (10 atoms, 150 k-points): 38 s on 16 vCPUs (AMD EPYC).", "Our DFT code, r²SCAN single point with band energies (10 atoms, 189 k-points, bands at 4 k-points): 9 s on 4 vCPUs (AMD EPYC).", "Our DFT code, r²SCAN DFPT permittivity and Born charges with their ground state (10 atoms, 105 k-points): 1.7 min on 16 vCPUs (AMD EPYC).", "Our DFT code, r²SCAN DFPT Γ-point phonons with their ground state (10 atoms, 105 k-points): 9.4 min on 16 vCPUs (AMD EPYC).", "pydefect, finite-size charge corrections, 14 runs: 2 s each on 4 vCPUs (Intel Xeon), summing to 28 s.", "Its runs, timed or not, include those on the perfect crystal, and any on an element, but not those behind its hull of competing phases."]}}